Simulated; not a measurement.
{"formula": "Ti2Cr2C3", "space_group": "C2/m", "property": "orbital make-up of the electronic states", "method": {"name": "r²SCAN, with Löwdin's projections of the states", "program": "our DFT code", "known_error": "In our tests on 61 crystals, our DFT code and VASP agreed within 0.05 eV on a centre and 1 point on a share nine times in ten, but another choice of orbitals often changes a share by 10 to 60% of itself, and typically moves a centre by 0.1 eV, or by 0.3 for an early metal's d and 0.7 for a metal's p."}, "notes": ["Our DFT code projects the states on free atoms' orbitals, made orthogonal by Löwdin's method, and our own script averages over energy, so counts and shares are approximate.", "A shell's centre is the mean energy of the middle 80% of its filled states, over all its element's atoms, and its marks are the means around their 10% and 90% points. Its count includes its share of the bonds, so a formally empty shell has one too.", "Energies are from the Fermi level, and states are counted down to −17 eV. A shell may have gaps between its marks, so its centre is a mean and needn't be a level. Weight in a distant band can pull a mark far out, and the centre too.", "Densities of states are of both spins, and are converged to about 5%, except beside narrow peaks and in dips. Those at the Fermi level are averaged over about 0.1 eV, so beside a steep edge they take in its tail.", "The rest of the states lies in shells that aren't named, such as most elements' outer s, or in no orbital, as between the atoms. Most metals' empty p shells aren't projected on, so their neighbours' counts and shares take in part of that weight.", "The remaining notes are on the crystal's structure and ground state.", "r²SCAN puts the magnetic metals Cr, Fe and Co too low in energy beside many of their compounds, so one that has been made can seem unstable, most of all where that element is among its competing phases.", "r²SCAN can give a metal moments that are too large, or that the real one lacks, and can choose the wrong order."], "caution": "The crystal's structure or ground state is in some doubt; see the notes after the results.", "values": {"filled_shells": {"Ti 3d": {"electrons_per_atom": 2.8, "centre_eV": -3.03, "lower_mark_eV": null, "upper_mark_eV": -0.6}, "Cr 3d": {"electrons_per_atom": 5.0, "centre_eV": -2.68, "lower_mark_eV": -6.7, "upper_mark_eV": -0.5}, "C 2p": {"electrons_per_atom": 3.3, "centre_eV": -4.07, "lower_mark_eV": -5.8, "upper_mark_eV": -2.3}}, "states_at_the_fermi_level_per_eV_per_atom": 0.44, "mean_states_per_eV_per_atom_in_ranges_from_the_fermi_level": {"−1.5 to 0 eV": 0.57, "−0.3 to 0 eV": 0.43, "0 to 0.3 eV": 0.35, "0 to 1.5 eV": 0.57}, "shares_at_the_fermi_level_percent": {"Cr 3d": 57, "Ti 3d": 27, "C 2p": 11, "the rest": 4}, "states_at_the_fermi_level_per_eV_per_atom_of_its_element": {"Ti 3d": 0.42, "Cr 3d": 0.88, "C 2p": 0.11}}, "structure": {"cell": {"a": 10.034, "b": 2.995, "c": 5.098, "beta": 106.27}, "sites": [["Ti", "4i", 0.382, 0, 0.1383], ["Cr", "4i", 0.1477, 0, 0.3466], ["C", "2a", 0, 0, 0], ["C", "4i", 0.2438, 0, 0.7428]], "relaxed_in": "r²SCAN", "starting_structure": "a calculated one, made by putting other elements into a structure from the Materials Project or the Crystallography Open Database and relaxing it with the learned potential PET-OMat"}, "ground_state": {"method": "r²SCAN", "program": "our DFT code", "energy_above_hull_meV_per_atom": 27, "magnetic_order": "antiferromagnetic"}, "notes_on_the_results": {"notes": ["Part of Ti 3d lies far down, among the s bands, which pull its lower mark down to −8.1 eV, so that isn't given as a value.", "Within 1.5 eV of the Fermi level the density of states, per eV and atom and averaged over about 0.1 eV, is highest (0.85) at +1.35 eV. Within 1.5 eV of the Fermi level it is lowest (0.27) at +0.25 eV.", "The remaining notes are on the crystal's structure and ground state.", "In its magnetic order, a distortion strains the crystal by up to 0.2%, which is averaged out in the structure that is given."]}, "run_times": {"this_property": ["Our DFT code, r²SCAN single point with density of states (14 atoms, 336 k-points, 2,352-point k-mesh for the density of states, spin-polarised): 2.6 min on 16 vCPUs (AMD EPYC)."]}}